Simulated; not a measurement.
{"material": "amorphous SiO₂/largely crystalline HfO₂ with an oxide layer of 75% Gd and 25% Dy", "family": "dipole layers between amorphous silica and largely crystalline hafnia", "design": {"dopant": "Dy", "codopant": "Gd", "share": 75}, "added_cations_1e14_per_cm2": {"Dy": 1.81, "Gd": 5.44}, "method": "Learned potentials made this structure. NEP89 quenched the two films, and PET-MAD relaxed them, and then, with every mass set to 25 u, melted the middle of the stack at 5000 K, held it at 3200 K for 4.5 ps, cooled it to 1400 K in 9 ps and then to 100 K, and relaxed it. r²SCAN in VASP at 420 eV (PAW, Γ point, dipole correction) then relaxed it for up to 12 steps, towards 0.12 eV/Å. Atoms tagged 0 stayed where the potentials put them, and those tagged 2 moved as one body. A threshold shift is the vacuum step of a blank, which is the same stack with a layer of HfO₂, less this stack's. The learned potential is poor for open 4f shells, so it melted Y in place of Dy, and only the DFT relaxation tells the two apart. There Dy is trivalent, with its 4f electrons held in the core, so their levels are left out of the gap. The learned potential is poor for open 4f shells, so it melted Y in place of Gd, and only the DFT relaxation tells the two apart. There Gd is trivalent, with its 4f electrons held in the core, so their levels are left out of the gap. Our DFT code has no PAW file of Eu, Gd or Yb with 4f in the core, so VASP calculated these cells. The undoped ones are our DFT code's.", "check_against_measurements": "This method missed its check: for six elements, differences between mean shifts were 0.32 V off, where 0.25 was allowed and predicting no change gives 0.44. That supports a large change's direction, and not its size. The other quantities are unchecked. Measured with Dy alone, in other stacks: about −0.25 V from a 1 nm cap, of which an unknown share reached the interface (Van Elshocht et al., Journal of Vacuum Science and Technology B 27, 209, 2009). Measured with Gd alone, in other stacks: about −0.35 V from a cap of unknown dose, though +0.11 V without the gate's silicon overlayer (Caraveo-Frescas et al., Applied Physics Letters, 2012).", "limits": "There is no silicon channel, gate metal or fixed charge, and the layer was put at the interface by hand. The potentials have no explicit long-range electrostatics. PET-MAD's energies favour large dipoles more than r²SCAN's do, so it probably exaggerates differences between layers. The slab's free faces can set its gap. The melt's height is fixed by an assumed volume for each oxide, which the added thickness mostly repeats.", "note": "This is one small glass. Its step scatters from glass to glass by 0.6 to 1.2 V, depending on the layer, so only the mean of many is a prediction. A state's shares are of its weight inside VASP's PAW spheres, and another division would give other shares.", "caution": "Some of these results are doubtful; see the notes after them.", "zero_of_the_shifts": "The blank only adds HfO₂ to HfO₂, which should shift nothing, yet its vacuum step lies 0.26 ± 0.05 V from that of the stack with no layer, for an unknown cause. So the zero of these shifts is unsure by about that much, and those from the blank were mostly more negative than the measured ones.", "threshold_shift_of_all_cells_V": {"mean": -0.475, "standard_error": 0.069, "cells": 128, "mean_from_the_stack_with_no_layer": -0.21}, "r2SCAN": {"vacuum_step_hafnia_less_silica_eV": -0.516, "slab_gap_eV": 4.2, "highest_filled_state_shares": {"O": 0.94, "Si": 0.0, "Hf": 0.06, "Dy": 0.0, "Gd": 0.0}, "lowest_empty_state_shares": {"O": 0.2, "Si": 0.0, "Hf": 0.61, "Dy": 0.05, "Gd": 0.13}, "threshold_shift_V": -1.483, "largest_force_left_eV_per_angstrom": 0.189, "dopants": {"Dy": {"effective_coordination_number": 5.28, "oxygen_bond_angstrom": 2.239, "share_of_its_oxygens_on_Si": 0.18, "share_of_its_oxygens_on_Hf": 0.82}, "Gd": {"effective_coordination_number": 5.28, "oxygen_bond_angstrom": 2.288, "share_of_its_oxygens_on_Si": 0.54, "share_of_its_oxygens_on_Hf": 0.54}}, "Si_O_Si_bridges": 39, "oxygens_on_one_Si": 17, "O_O_bonds": 0}, "HSE06_on_that_structure": {"slab_gap_eV": 5.199}, "structure_from_the_learned_potentials": {"cell_angstrom": [10.5, 10.5, 29.0], "elements": "O O O O Si O O Si O O O Si O O Si O O Si O O O O O O O O O O Si O Si O Si O O Si O Si O O O O Si O Si O O Si O O Si Si Si O O Si O O O O O Si Si O Si Si O Si Si Si O O O O O O O O O O O Hf Hf O Hf Hf O O O O O O O O O O O O O Hf O Hf O Hf O O O Hf O O O O Hf O O O O O Hf O Hf O Hf Hf Hf Hf Hf Hf Hf Hf O O O Hf Hf O O Hf O O O Hf O Hf Dy Dy Gd O O Gd O O Gd O O Gd O O Gd O O Gd O O", "tags": "10111101010011110011001101001001100010001001010101010111000000010100100111211111222121211122212122222212121112221111221211211111212212222222111211111111111111111111", "positions_angstrom": [[1.208, 1.862, 9.822], [8.316, 8.392, 5.366], [4.319, 3.794, 11.872], [1.481, 5.058, 10.191], [0.09, 5.8, 16.37], [8.839, 4.362, 12.446], [6.318, 6.711, 5.188], [5.115, 4.992, 11.112], [1.421, 1.264, 5.441], [6.669, 4.66, 10.91], [6.534, 1.057, 5.866], [5.37, 5.598, 5.879], [6.891, 7.778, 12.122], [4.304, 5.271, 9.666], [7.335, 9.146, 11.357], [3.178, 7.543, 8.824], [9.181, 1.003, 5.508], [1.27, 0.757, 8.738], [8.388, 9.91, 12.259], [3.314, 4.315, 16.17], [0.269, 9.429, 5.642], [5.67, 9.144, 5.674], [0.539, 6.009, 12.458], [4.781, 6.329, 12.007], [2.613, 5.385, 7.482], [2.964, 5.692, 14.159], [7.86, 4.992, 8.044], [8.038, 2.604, 7.224], [3.041, 5.868, 15.764], [3.978, 0.631, 5.642], [2.709, 4.539, 6.098], [9.593, 6.174, 9.99], [5.683, 7.266, 13.079], [3.137, 3.019, 6.395], [5.168, 0.045, 7.94], [8.206, 8.943, 8.266], [3.333, 8.89, 11.133], [0.126, 0.5, 6.025], [1.202, 4.577, 5.506], [2.591, 0.856, 7.812], [9.722, 7.09, 15.967], [9.595, 8.329, 7.688], [6.825, 8.054, 5.949], [4.52, 8.335, 13.539], [2.78, 1.459, 6.31], [3.844, 0.635, 10.248], [8.992, 4.563, 5.704], [2.344, 8.47, 9.864], [10.44, 6.802, 5.714], [0.218, 4.631, 15.288], [10.389, 5.257, 6.187], [4.33, 10.207, 11.525], [3.793, 6.082, 8.323], [1.526, 9.711, 9.252], [8.952, 3.695, 9.91], [7.966, 3.674, 11.257], [3.939, 5.173, 5.21], [8.042, 10.459, 7.701], [7.034, 8.044, 7.578], [0.086, 0.824, 7.637], [4.993, 6.322, 7.28], [9.786, 8.22, 6.072], [7.77, 4.099, 6.694], [7.975, 8.904, 9.855], [9.235, 4.966, 8.913], [4.29, 1.123, 8.808], [6.305, 4.276, 6.036], [5.329, 0.082, 6.317], [0.496, 6.132, 10.822], [7.97, 1.132, 6.589], [10.423, 5.112, 7.821], [5.883, 9.93, 11.205], [5.218, 5.431, 18.051], [7.403, 3.762, 19.312], [5.908, 7.09, 23.758], [10.396, 7.128, 20.081], [2.416, 1.691, 15.0], [4.5, 1.764, 18.01], [4.583, 0.136, 20.113], [9.915, 0.027, 20.151], [8.67, 1.838, 21.996], [1.95, 8.835, 23.385], [4.537, 0.087, 22.285], [7.462, 6.822, 18.958], [9.784, 3.588, 22.285], [6.258, 5.371, 19.764], [5.948, 5.333, 21.802], [6.232, 6.439, 14.324], [7.549, 2.242, 11.807], [1.623, 6.487, 16.425], [8.35, 7.084, 23.811], [3.098, 0.086, 23.809], [3.421, 5.337, 21.997], [1.788, 8.635, 14.413], [0.657, 7.088, 23.757], [1.773, 10.245, 16.596], [5.908, 3.586, 23.76], [0.7, 8.834, 21.8], [3.098, 3.586, 23.812], [1.95, 5.336, 23.384], [8.349, 0.086, 23.809], [7.202, 8.835, 23.386], [2.64, 8.606, 18.851], [1.95, 1.834, 23.385], [2.471, 5.726, 18.952], [0.698, 5.337, 21.798], [4.678, 9.826, 16.872], [0.801, 9.032, 19.686], [4.824, 6.959, 20.146], [3.421, 1.838, 21.996], [8.672, 8.836, 21.996], [8.67, 5.337, 21.995], [0.585, 1.414, 15.773], [9.881, 3.602, 20.127], [10.173, 8.877, 18.016], [1.801, 0.436, 19.378], [8.349, 3.588, 23.812], [5.948, 1.828, 21.803], [0.44, 8.799, 15.947], [0.698, 1.827, 21.801], [3.8, 7.024, 18.483], [7.819, 4.66, 16.468], [7.201, 1.834, 23.387], [8.212, 8.622, 18.673], [0.016, 4.134, 13.378], [0.665, 5.18, 19.666], [0.436, 1.874, 19.612], [6.578, 0.04, 16.755], [4.535, 3.587, 22.289], [3.556, 0.046, 18.477], [3.098, 7.086, 23.81], [5.949, 8.834, 21.802], [4.102, 6.946, 16.392], [9.787, 0.087, 22.283], [7.201, 5.336, 23.387], [3.421, 8.836, 21.995], [0.658, 3.588, 23.754], [4.536, 7.088, 22.286], [5.908, 0.087, 23.758], [0.657, 0.086, 23.757], [1.683, 3.369, 12.621], [8.533, 3.434, 17.72], [7.114, 10.199, 18.915], [9.786, 7.087, 22.283], [6.18, 1.747, 19.58], [8.201, 1.062, 13.504], [6.694, 6.452, 16.362], [6.594, 0.545, 14.906], [10.231, 5.115, 17.829], [3.506, 10.052, 14.853], [1.783, 3.336, 19.398], [4.294, 2.669, 8.803], [3.354, 3.359, 13.914], [4.882, 3.683, 20.146], [9.908, 10.326, 15.319], [3.636, 3.722, 18.317], [3.904, 0.461, 12.862], [1.275, 7.605, 10.735], [2.621, 3.334, 10.455], [7.434, 8.656, 16.842], [7.386, 1.824, 17.447], [2.527, 7.357, 12.824], [10.004, 2.273, 14.275], [10.324, 2.134, 17.591]]}, "structure_after_r2SCAN": {"cell_angstrom": [10.5, 10.5, 29.0], "elements": "O O O O Si O O Si O O O Si O O Si O O Si O O O O O O O O O O Si O Si O Si O O Si O Si O O O O Si O Si O O Si O O Si Si Si O O Si O O O O O Si Si O Si Si O Si Si Si O O O O O O O O O O O Hf Hf O Hf Hf O O O O O O O O O O O O O Hf O Hf O Hf O O O Hf O O O O Hf O O O O O Hf O Hf O Hf Hf Hf Hf Hf Hf Hf Hf O O O Hf Hf O O Hf O O O Hf O Hf Dy Dy Gd O O Gd O O Gd O O Gd O O Gd O O Gd O O", "tags": "10111101010011110011001101001001100010001001010101010111000000010100100111211111222121211122212122222212121112221111221211211111212212222222111211111111111111111111", "positions_angstrom": [[1.223, 1.838, 9.845], [8.316, 8.392, 5.366], [4.495, 3.719, 11.729], [1.561, 5.11, 10.12], [0.37, 5.652, 16.183], [8.932, 3.979, 12.435], [6.318, 6.711, 5.188], [5.265, 4.934, 10.997], [1.421, 1.264, 5.441], [6.828, 4.636, 10.81], [6.534, 1.057, 5.866], [5.37, 5.598, 5.879], [7.101, 7.753, 12.064], [4.373, 5.251, 9.613], [7.431, 9.156, 11.327], [3.178, 7.535, 8.812], [9.181, 1.003, 5.508], [1.27, 0.757, 8.738], [8.457, 9.976, 12.208], [3.632, 4.246, 15.977], [0.269, 9.429, 5.642], [5.67, 9.144, 5.674], [0.566, 5.881, 12.402], [4.991, 6.28, 11.882], [2.613, 5.385, 7.482], [3.204, 5.549, 13.961], [7.86, 4.992, 8.044], [8.038, 2.604, 7.224], [3.293, 5.785, 15.56], [3.978, 0.631, 5.642], [2.709, 4.539, 6.098], [9.595, 6.149, 10.005], [5.899, 7.172, 12.979], [3.137, 3.019, 6.395], [5.168, 0.045, 7.94], [8.206, 8.943, 8.266], [3.388, 8.9, 11.058], [0.126, 0.5, 6.025], [1.202, 4.577, 5.506], [2.591, 0.856, 7.812], [9.888, 6.9, 15.846], [9.595, 8.329, 7.688], [6.825, 8.054, 5.949], [4.74, 8.24, 13.413], [2.78, 1.459, 6.31], [3.9, 0.672, 10.239], [8.992, 4.563, 5.704], [2.346, 8.476, 9.839], [10.44, 6.802, 5.714], [0.561, 4.49, 15.105], [10.389, 5.257, 6.187], [4.418, 10.185, 11.462], [3.793, 6.082, 8.323], [1.529, 9.705, 9.222], [9.046, 3.64, 9.842], [8.025, 3.536, 11.145], [3.939, 5.173, 5.21], [8.042, 10.459, 7.701], [7.034, 8.044, 7.578], [0.086, 0.824, 7.637], [4.993, 6.322, 7.28], [9.786, 8.22, 6.072], [7.77, 4.099, 6.694], [8.067, 8.901, 9.844], [9.235, 4.966, 8.913], [4.328, 1.137, 8.792], [6.305, 4.276, 6.036], [5.329, 0.082, 6.317], [0.526, 6.118, 10.79], [7.97, 1.132, 6.589], [10.423, 5.112, 7.821], [5.945, 9.843, 11.103], [5.809, 5.408, 17.719], [8.009, 3.725, 19.049], [6.598, 7.022, 23.492], [11.074, 7.03, 19.846], [2.704, 1.566, 14.956], [5.254, 1.531, 17.68], [5.237, 0.108, 19.933], [10.56, -0.024, 19.906], [9.361, 1.771, 21.73], [2.641, 8.768, 23.118], [5.227, 0.019, 22.019], [8.023, 6.773, 18.65], [10.474, 3.521, 22.019], [6.831, 5.324, 19.473], [6.639, 5.266, 21.536], [6.488, 6.306, 14.177], [7.459, 2.108, 11.556], [1.842, 6.427, 16.146], [9.04, 7.017, 23.544], [3.788, 0.019, 23.543], [4.112, 5.269, 21.73], [2.024, 8.492, 14.207], [1.347, 7.021, 23.49], [2.044, 10.012, 16.359], [6.598, 3.518, 23.494], [1.39, 8.767, 21.533], [3.788, 3.518, 23.546], [2.64, 5.268, 23.118], [9.039, 0.018, 23.542], [7.893, 8.768, 23.119], [3.228, 8.517, 18.722], [2.641, 1.767, 23.118], [3.06, 5.66, 18.607], [1.389, 5.269, 21.532], [5.118, 9.552, 16.772], [1.362, 8.939, 19.416], [5.428, 6.857, 19.876], [4.111, 1.77, 21.73], [9.363, 8.768, 21.729], [9.36, 5.27, 21.728], [0.886, 1.192, 15.614], [10.534, 3.524, 19.898], [10.632, 8.733, 17.819], [2.397, 0.378, 19.051], [9.039, 3.52, 23.546], [6.639, 1.761, 21.536], [0.716, 8.625, 15.741], [1.388, 1.76, 21.534], [4.39, 6.972, 18.19], [8.435, 4.494, 16.153], [7.891, 1.767, 23.12], [8.675, 8.61, 18.397], [0.201, 3.943, 13.262], [1.305, 5.103, 19.412], [1.063, 1.808, 19.385], [6.924, 0.068, 16.601], [5.226, 3.52, 22.022], [4.183, -0.099, 18.378], [3.788, 7.018, 23.544], [6.639, 8.767, 21.536], [4.3, 6.906, 16.144], [10.477, 0.02, 22.017], [7.891, 5.269, 23.12], [4.111, 8.769, 21.729], [1.348, 3.521, 23.488], [5.226, 7.021, 22.019], [6.598, 0.02, 23.492], [1.347, 0.019, 23.49], [1.883, 3.259, 12.508], [9.124, 3.331, 17.484], [7.612, 10.189, 18.704], [10.477, 7.02, 22.017], [6.854, 1.712, 19.35], [8.323, 1.197, 13.341], [7.45, 6.397, 16.092], [6.776, 0.614, 14.771], [10.701, 4.986, 17.668], [3.808, 9.858, 14.792], [2.411, 3.26, 19.117], [4.366, 2.677, 8.715], [3.622, 3.185, 13.798], [5.513, 3.623, 19.862], [10.18, 10.138, 15.157], [4.264, 3.584, 18.006], [4.07, 0.425, 12.821], [1.285, 7.605, 10.715], [2.697, 3.338, 10.368], [7.884, 8.715, 16.605], [7.997, 1.738, 17.192], [2.717, 7.21, 12.658], [10.278, 2.113, 14.161], [10.843, 2.014, 17.411]]}, "notes_on_the_results": {"known_limit": "Where our DFT code holds a lanthanide's 4f shell in the core, it uses pslibrary's PAW files with an added f projector. That projector was set by agreement with VASP, so a repeat in VASP isn't wholly independent. "}, "run_times": ["melt and quench of 2 cells with the learned potential PET-MAD, 64 runs (164 atoms): 1,963 to 4,196 s each on 4 vCPUs (AMD EPYC, Intel Xeon).", "r²SCAN relaxation in VASP, 128 runs (164 atoms): 984 to 3,728 s each on 16 vCPUs (AMD EPYC, Intel Xeon).", "HSE06 single point in VASP, 4 runs (164 atoms): 1,331 to 1,927 s each on 16 vCPUs (AMD EPYC, Intel Xeon)."]}